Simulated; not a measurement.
{"film": "amorphous In–Ga–Zn oxide (In:Ga:Zn = 1:1:2)", "defect": "one added H", "method": "Plane-wave PAW DFT in VASP 6.6.1, with the potentials In_d, Ga_d_GW, Zn, O and H, at 450 eV, in a periodic amorphous cell of about 72 metal atoms, made self-consistent at the one k-point (¼, ¼, ¼). Each run begins with a rough one in PBEsol, which in a charged cell gives a BRMIX warning, as it starts from neutral atoms. Every run is a single point at a structure that r²SCAN relaxed in our DFT code, in a cell that a learned potential had quenched. A defect's structure is a minimum from a search about one site. It needn't be the lowest there, nor its charge the stable one. The cell has one defect for about 100 O, and a uniform background cancels any charge. Its O are matched to the perfect film's by the least movement, which also names any vacant site, and a distance from the defect is from the nearest of that site and its H. r²SCAN and LAK are meta-GGAs, and HSE06 is a screened hybrid. A shift is a core electron's binding energy, as XPS sees it, less its element's mean in the perfect cell. An initial-state shift has no hole, and is that of the depth of r²SCAN's 1s level, for the metals too. A shift with the hole comes from the cost in total energy of taking an electron from one atom's O 1s, In 3d, Ga 2p or Zn 2p shell and out of the cell, while the valence electrons relax, without spin, and the atoms and the other core electrons are held. That cost less the 1s level's depth is set against its mean over eight O, or two atoms of that metal, drawn at random from the perfect cell, and the difference is added to the initial-state shift. A defect's cell is aligned with the perfect one on the levels of the half of the atoms that lie furthest from the defect. The atoms described are any hydroxyl's O, the nearest metal to any H on metal and, where electrons are trapped, the nearby metal or pair of metals whose spheres gain most s electrons in r²SCAN. Beside an H, those must also match the metals that hold the electrons in our DFT code. If that leaves no O or no metal, the most changed one is added, which is that within 4 Å whose 1s level the defect moves most, up or down. In, Ga and Zn count as bonded to O within 2.65, 2.35 and 2.5 Å, and to H within 2.45, 2.2 and 2.25, and H to O within 1.3.", "film's_making": "The film is modelled by 8 cubic, periodic and stoichiometric cells of 162 atoms, with no surface and no hydrogen of their own. A learned potential cooled each from a melt, at 30 K/ps from 1,900 to 700 K, at no pressure. Most compositions were cooled more slowly, but those like this one then tend to crystallise. r²SCAN relaxed the cells to zero pressure, though a cube keeps a shear stress of about 1 GPa, and aged them: it put a vacancy (neutral, and +2) or a proton at each O, or a hydride beside each metal atom, relaxed, undid that and relaxed again, and kept any form that was over 0.04 eV lower with no O–O or metal–metal bond. A wider search can still find lower ones. A sputtered or ALD film isn't made so, and its structure may differ.", "known_errors": "An initial-state shift can have the wrong sign beside a defect: in our first 450 or so defects, r²SCAN's hole added 0.4 to 1.0 eV at a hydroxyl, and took 0.3 to 1.0 eV from a metal with trapped electrons, 0.2 ± 0.1 from a hydride's metal and 0.1 ± 0.2 from an O beside a vacancy. Beside a charged defect that was alone, with no free carriers, the shifts would be roughly 0.2 eV higher for each positive charge and lower for each negative one, which can be 100% of them, and that isn't added. The few drawn atoms leave the zero of the shifts with a hole unsure by about 0.04 eV, or 8% of a shift of 0.5 eV. In five defects' cells, a cutoff of 600 eV or four k-points moved r²SCAN's shifts by at most 0.01 eV, or 2% of their mean size. Between gases, such shifts were within about 5% of those of PySCF with all electrons, though each metal had only two or three gases. No larger cell was tried, and no second code has repeated a film.", "lab_check": "Against hydroxyls' measured O 1s shifts in eight crystalline hydroxides and oxyhydroxides, r²SCAN's were 14% (0.16 eV) off on average, mostly too small, which passes our bar of 25%. LAK's and HSE06's were 12% off. In amorphous InGaZnO₄, ZnGa₂O₄ and ZnAl₂O₄, seven separations of O 1s from a metal's line, less the same in that metal's own oxide, were 92% (0.23 eV) off in r²SCAN, which misses that bar, though the sources themselves scatter by 0.1 to 0.3 eV. The shifts of metal–metal bonds in GaSe and InSe had the right sign and were 33% too small, but are too few for a test. No shift at a vacancy or a hydride was checked.", "series": "XPS shifts: added H atoms in amorphous In–Ga–Zn oxide (In:Ga:Zn = 1:1:2)", "cell": {"name": "cell 4, site 83", "atoms_with_no_defect": "In18 Ga18 Zn36 O90", "side_Å": 12.73, "film's_density_g/cm³": 5.67}, "charge": "−1", "hydrogen_is": "H on metal", "atoms_within_4_Å_of_the_defect_or_described_below,_by_their_numbers_in_this_cell,_xyz_in_Å": "H 162: 0.00 0.00 0.00; Zn 49: -0.37 -0.15 -1.61; Zn 53: 1.19 0.97 0.69; O 93: 2.26 -0.87 0.56; Ga 30: 1.26 -2.19 -0.18; O 129: -0.31 2.06 1.64; O 150: -0.88 1.85 -1.69; O 153: 0.32 -2.03 -1.69; O 84: -2.23 -0.79 1.41; Zn 65: -1.56 0.82 2.42; O 135: -2.44 -0.24 -1.92; O 83: 0.01 -2.95 1.10; Ga 25: -1.12 -1.97 2.26; Ga 34: -3.12 -0.76 -0.25; O 115: 2.87 1.67 -0.25; In 15: -1.18 3.14 -0.04; O 151: -0.29 -0.67 3.28; O 125: -3.17 1.30 -0.08; O 92: 2.26 1.36 2.49; O 81: -0.01 -0.10 -3.73; Zn 64: 2.88 -0.62 2.49; Ga 29: -2.86 1.80 -2.07; O 116: -2.89 -2.67 -0.53", "about_this_form": ["This form came from a search for H on metal, which usually isn't the lowest at this charge: in r²SCAN a hydroxyl beside a metal–metal bond is often lower."], "atoms": [{"line": "O 1s of atom 93", "is": "the most changed O within 4 Å", "neighbours_(and_how_many_O_each_metal_has)": "Ga at 1.81 Å (4 O), Zn at 2.04 Å (4 O), Zn at 2.14 Å (4 O), In at 2.15 Å (6 O)", "from_the_defect_Å": 2.49, "in_the_perfect_film": "Ga at 1.82 Å (4 O), Zn at 2.08 Å (4 O), Zn at 2.11 Å (4 O), In at 2.27 Å (6 O)", "moved_from_there_Å": 0.38, "initial-state_shift_in_r²SCAN_eV": -0.16, "of_which_the_change_from_the_perfect_film_eV": -0.54, "shift_with_the_hole_eV": {"r²SCAN": -0.17, "LAK": -0.18, "HSE06": -0.16}}, {"line": "Zn 2p of atom 49", "is": "the nearest metal to an H on metal", "neighbours": "O at 2.00, 2.07, 2.09 and 2.15 Å; H at 1.66 Å; nearest metal Zn at 2.85 Å", "from_the_defect_Å": 1.66, "in_the_perfect_film": "O at 1.87, 1.90, 2.07 and 2.09 Å; nearest metal Zn at 2.78 Å", "moved_from_there_Å": 0.24, "initial-state_shift_in_r²SCAN_eV": 0.23, "of_which_the_change_from_the_perfect_film_eV": -0.25, "shift_with_the_hole_eV": {"r²SCAN": -0.08, "LAK": -0.09, "HSE06": -0.1}}], "other_atoms_within_4_Å": {"columns": "the atom (and its neighbours), its distance from the defect in Å, its initial-state shift in r²SCAN, and the change in that from the perfect film, in eV", "rows": ["Zn 53 (4 O and 1 H, was 4 O) 1.68 0.25 0.13", "Ga 30 (4 O) 2.53 0.20 -0.14", "O 129 (In2Zn2) 2.65 -0.18 -0.16", "O 150 (InGaZn2, was InZn3) 2.66 -0.59 -0.45", "O 153 (InGaZn) 2.66 -0.28 -0.38", "O 84 (Ga2Zn) 2.76 -0.20 -0.13", "Zn 65 (4 O) 2.99 -0.05 0.00", "O 135 (InGa2Zn) 3.11 -0.25 -0.28", "O 83 (InGa2Zn) 3.15 0.78 -0.01", "Ga 25 (4 O) 3.20 0.25 -0.03", "Ga 34 (5 O) 3.22 -0.27 -0.19", "O 115 (In3Zn) 3.33 -0.06 -0.18", "In 15 (5 O, was 6 O) 3.36 -0.32 -0.27", "O 151 (Ga2Zn) 3.36 0.16 0.01", "O 125 (Ga3, was InGa3) 3.42 -0.28 -0.40", "O 92 (In2Zn2) 3.63 0.00 -0.03", "O 81 (InGaZn2) 3.73 0.10 0.05", "Zn 64 (4 O) 3.85 0.10 -0.09", "Ga 29 (6 O, was 5 O) 3.96 -0.13 -0.37", "O 116 (Ga2Zn) 3.98 -0.38 -0.02"]}, "initial-state_shifts_in_r²SCAN_of_the_cell's_90_O": {"mean_change_from_the_perfect_film_of_the_13_within_4_Å_eV": -0.19, "greatest_eV": {"here": 0.8, "at_the_same_sites_in_the_perfect_film": 0.8}, "number_over_+0.8_eV": {"here": 1, "at_the_same_sites_in_the_perfect_film": 0}}, "rough_addition_to_the_shifts_beside_the_defect_if_it_were_alone,_with_no_background_or_free_carriers,_as_a_point_charge_in_the_film's_calculated_static_permittivity_eV": -0.23, "mean_seconds_for_one_hole_on_16_vCPUs,_with_the_last_two_starting_from_r²SCAN's_orbitals": {"the start in PBEsol": 222, "r²SCAN": 388, "LAK": 334, "HSE06": 2368}, "run_times": ["r²SCAN ground state, with core levels and field gradients, in VASP, 2 runs (162 to 163 atoms): 512 to 636 s each on 16 vCPUs (Intel Xeon).", "single points with a core hole in r²SCAN, then LAK, then HSE06, in VASP, 2 runs (163 atoms): 3,236 to 3,391 s each on 16 vCPUs (Intel Xeon).", "LAK ground state, with core levels and field gradients, in VASP (163 atoms): 483 s on 16 vCPUs (AMD EPYC).", "HSE06 ground state, with core levels and field gradients, in VASP (163 atoms): 2,965 s on 16 vCPUs (AMD EPYC)."]}